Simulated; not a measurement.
{"film": "amorphous HfAl₂O₅", "guest": "Re", "charge": "+3", "method": "Plane-wave PAW DFT in our DFT code, at Γ, in fixed periodic cells with one added atom of the guest. Many starts were proposed by a learned potential, and r²SCAN found every structure here, with a cutoff of 330 eV, coarse grids and a held total spin. Energies are single points at those structures, with a free spin and the program's search for lower electronic states, in r²SCAN, r²SCAN+rVV10 and PBEsol at 570 eV, and in HSE06 and DD-PBE0 at 510 eV. (The cutoffs are smooth, and the program's warnings quote their upper ends, 10% higher.) Another method may prefer another site, spin or path than r²SCAN's. DD-PBE0 is PBE0 with 1/ε∞ of exact exchange, here 0.3. A full shell with a wide gap was tested for a magnetic state only in r²SCAN. There is no spin–orbit coupling, and no thermal or zero-point term. A cell's highest filled and lowest empty Kohn–Sham levels are given where they lie at the guest, shifted for its images, which can put them outside the gap.", "cells": "The film is modelled by 6 periodic cells, with no surface, which were chosen from 8 for a low energy and a wide gap. First the learned potential PET-MAD-S 1.6 quenched them from the melt at a median rate of about 70 K/ps, with springs to keep hot anions from pairing. r²SCAN, in an earlier build of our DFT code, then aged each by keeping whichever of over 100 local disturbances lowered it, and r²SCAN+rVV10 relaxed it to zero stress. This record uses 2 of them.", "check_against_measurements": "This film and charge haven't been checked. In the method's main check, which it missed, singly charged ions' barriers in SiO₂ and As₂Se₃ were about a quarter too low. Six looser comparisons were from 56% too low to 31% too high, and four disputed or doubtful measurements were missed by factors of 2 to 9.", "known_errors": "Cells' barriers scatter by a median 21% of their mean. A missed chain leaves a barrier too high, and a missed site too low. Searched twice as hard from another seed, 11 barriers under 2.8 eV moved by a mean of 7% (37% at worst). Higher ones are usually too high: 11 moved by a mean of 12% (39% at worst), mostly downwards. The RPA, at r²SCAN's structures, differed from 113 full shells' barriers by a mean of 4%, and VASP's r²SCAN from 14 barriers by 1%. In cells four times as large, 9 barriers at charge +1 moved by a mean of 1.4%, and 3 other saddles weren't found again. Real films have rarer and deeper traps, and other defects, than a few small cells do.", "film_alone": {"atoms_in_a_cell": {"Al": 28, "Hf": 14, "O": 70}, "density_g_per_cm3": 5.83, "r²SCAN_permittivity_at_Γ_as_a_median_of_three_cells": {"static": 13.56, "optical": 3.38}, "gap_at_Γ_eV": {"r²SCAN": 4.77, "r²SCAN+rVV10": 4.72, "PBEsol": 4.12, "HSE06": 5.89, "DD-PBE0": 7.15}}, "definitions": "A cell's barrier is the highest top on the lowest chain of hops found that takes the guest from its lowest site to a site at least 10 Å away, and counts from the lowest site. The search, in r²SCAN, pulled the guest from the low sites in many directions, ran elastic bands between some of them, converged the saddles that mattered, and relaxed to both sides of each. The other methods were run only at the first site and r²SCAN's one or two highest tops, so they can miss their own highest. It's that atom's own barrier, with no field and no other defect. The charge is the whole cell's, and the barrier has no correction for its images. The film's strain energy is that of its atoms as they stand, with the guest taken away, over the untouched film. Its lasting change compares the last site with the first, each emptied and relaxed. Two of the film's atoms count as bonded up to 0.33 Å over their covalent radii's sum, unless both are Si, Ge, B or P and they share two or more N, O or C neighbours. A bond is listed as broken or made only if their distance also changes by over 0.5 Å, and a metal's contacts with metals, Si or Ge aren't listed.", "this_charge's_mean_energy_over_the_stablest_at_mid-gap_eV": {"HSE06": 0.33}, "methods_spread_percent_of_r²SCAN's": 15, "methods_agree_on_the_cells'_order": false, "by_cell": {"cell 1": {"search": "4 paths that a learned potential proposed, 562 pulls and 23 bands met 368 sites and 48 converged saddles, in 29,501 force calls, of which the last 5,287 gained little or nothing.", "r²SCAN": {"lowest_site": {"film's_bonds_changed": {"broken": {"Al–O": 11, "Hf–O": 4}, "made": {"Al–O": 3, "Hf–O": 3}}, "neighbours_Å": "O 1.94, O 2.02, O 2.05, O 2.06, O 2.23, O 2.24, O 2.42", "guest's_Bader_charge_e": 1.7, "cell's_moment_μB": 0, "highest_filled_level": {"over_the_film's_valence_edge_eV": 2.04, "share_on_the_guest": 0.64}, "lowest_empty_level": {"over_the_film's_valence_edge_eV": 3.7, "share_on_the_guest": 0.49}, "film's_strain_energy_eV": 5.22, "atoms_within_3.6_Å_of_the_guest_xyz": "O -1.54 1.18 0.07; O 1.08 -0.99 1.38; O 1.73 0.30 -1.05; O 0.38 -1.85 -0.83; O -1.40 -1.47 0.92; O 0.70 1.88 0.98; O -0.50 0.31 -2.35; Al -0.74 -1.43 -2.18; Hf 0.60 0.60 2.57; Al 0.03 -2.51 1.09; Al 2.26 -1.53 -0.76; Al -0.84 2.82 0.51; Al 1.15 0.97 -2.74; Al -3.28 1.21 0.09; Hf 2.14 2.82 -0.30"}, "highest_top": {"distance_from_the_lowest_site_Å": 7.1, "film's_bonds_changed_since_then": {"broken": {"Al–O": 6, "Hf–O": 3}, "made": {"Al–O": 11, "Hf–O": 4}}, "neighbours_Å": "O 1.98, O 2.08, O 2.10, O 2.15, O 2.17, O 2.21, O 2.22, Al 2.52", "guest's_Bader_charge_e": 1.55, "cell's_moment_μB": 0, "highest_filled_level": {"over_the_film's_valence_edge_eV": 1.06, "share_on_the_guest": 0.57}, "lowest_empty_level": {"over_the_film's_valence_edge_eV": 3.05, "share_on_the_guest": 0.54}, "film's_strain_energy_eV": 6.99, "atoms_within_3.6_Å_of_the_guest_xyz": "O -1.64 -0.91 0.64; O 0.46 -0.63 1.93; O 0.91 1.59 -1.03; O -1.03 1.41 1.26; O 0.74 -1.86 -0.83; O 2.20 -0.14 0.20; O -1.21 0.23 -1.85; Al 1.44 -1.88 0.86; Al -1.32 -0.17 2.30; Al -2.29 1.59 0.02; Al 2.32 0.49 -1.55; Hf 0.78 2.69 0.73; Hf -1.16 -2.74 -0.32; O 0.25 -3.19 1.21; Hf -0.23 2.05 -2.87; O -1.82 2.94 -0.90"}, "hops": [{"top_eV": 1.43, "neighbours_at_the_top_Å": "O 1.89, O 1.91, O 1.98, O 2.04, O 2.30", "next_site_eV": 0.92, "neighbours_there_Å": "O 1.85, O 1.89, O 2.00, O 2.07, O 2.17, Hf 2.75", "guest_moves_Å": 2.1, "film's_largest_move_Å": 0.7, "lesser_sites_passed": 3}, {"top_eV": 3.27, "neighbours_at_the_top_Å": "O 1.89, O 1.96, O 2.07, O 2.08, O 2.23", "next_site_eV": 1.97, "neighbours_there_Å": "O 1.95, O 1.99, O 2.01, O 2.13, O 2.15, O 2.52", "guest_moves_Å": 1.3, "film's_largest_move_Å": 1.8, "lesser_sites_passed": 9}, {"top_eV": 2.87, "neighbours_at_the_top_Å": "O 1.83, O 1.99, O 2.11, O 2.14, O 2.31", "next_site_eV": 0.37, "neighbours_there_Å": "O 1.80, O 2.03, O 2.04, O 2.09, O 2.16", "guest_moves_Å": 0.9, "film's_largest_move_Å": 1.4, "lesser_sites_passed": 2}, {"top_eV": 2.37, "top_is": "the highest point of a pull or a band, as no saddle converged", "neighbours_at_the_top_Å": "O 1.95, O 2.02, O 2.11, O 2.13, O 2.17, O 2.25", "next_site_eV": 1.09, "neighbours_there_Å": "O 1.80, O 1.95, O 2.03, O 2.19, O 2.28", "guest_moves_Å": 1.8, "film's_largest_move_Å": 1.2, "lesser_sites_passed": 7}, {"neighbours_at_the_top_Å": "O 1.98, O 2.08, O 2.10, O 2.15, O 2.17, O 2.21, O 2.22, Al 2.52", "next_site_eV": 1.66, "neighbours_there_Å": "O 1.72, O 1.98, O 1.99, O 2.08", "guest_moves_Å": 5.1, "film's_largest_move_Å": 2.3, "lesser_sites_passed": 9}, {"top_eV": 3.1, "top_is": "the highest point of a pull or a band, as no saddle converged", "neighbours_at_the_top_Å": "O 1.75, O 1.93, O 1.98, O 2.01, O 2.65", "next_site_eV": 1.88, "neighbours_there_Å": "O 1.91, O 1.97, O 2.04, O 2.18, O 2.21, O 2.35", "guest_moves_Å": 0.9, "film's_largest_move_Å": 0.9}], "film's_bonds_changed_at_the_end": {"broken": {"Al–O": 5, "Hf–O": 3}, "made": {"Al–O": 12, "Hf–O": 3}}, "lasting_change_in_the_film_eV": 1.65}}, "cell 2": {"search": "5 paths that a learned potential proposed, 741 pulls and 40 bands met 517 sites and 71 converged saddles, in 42,922 force calls, of which the last 3,114 gained little or nothing. It had gone on from a lower site that was found after it first ended.", "r²SCAN": {"lowest_site": {"film's_bonds_changed": {"broken": {"Al–O": 10, "Hf–O": 8}, "made": {"Al–O": 13, "Hf–O": 5}}, "neighbours_Å": "O 1.91, O 1.99, O 2.00, O 2.12, O 2.17", "guest's_Bader_charge_e": 1.65, "cell's_moment_μB": 2.0, "guest's_Hirshfeld_moment_μB": 1.52, "highest_filled_level": {"over_the_film's_valence_edge_eV": 0.64, "share_on_the_guest": 0.59}, "lowest_empty_level": {"over_the_film's_valence_edge_eV": 2.33, "share_on_the_guest": 0.54}, "film's_strain_energy_eV": 6.32, "atoms_within_3.6_Å_of_the_guest_xyz": "O 0.08 -1.85 0.46; O -1.12 0.94 1.35; O 0.08 -0.81 -1.83; O -0.26 1.98 -0.72; O 0.99 -0.12 1.92; Hf 2.76 0.48 0.85; Hf 1.77 -2.32 -0.80; Hf -2.34 2.10 0.09; O -3.21 0.06 -0.03; O 1.90 2.47 0.94; Al 1.23 3.02 -0.56; Hf 0.95 -2.28 2.39; Hf -0.60 0.48 3.35; O 3.15 -1.49 0.61"}, "highest_top": {"distance_from_the_lowest_site_Å": 5.9, "film's_bonds_changed_since_then": {"broken": {"Al–O": 7, "Hf–O": 2}, "made": {"Al–O": 9, "Hf–O": 1}}, "neighbours_Å": "O 1.95, O 1.96, O 2.04, O 2.04, O 2.34", "guest's_Bader_charge_e": 1.67, "cell's_moment_μB": 2.0, "guest's_Hirshfeld_moment_μB": 1.52, "highest_filled_level": {"over_the_film's_valence_edge_eV": 1.5, "share_on_the_guest": 0.55}, "lowest_empty_level": {"over_the_film's_valence_edge_eV": 2.77, "share_on_the_guest": 0.58}, "film's_strain_energy_eV": 7.37, "atoms_within_3.6_Å_of_the_guest_xyz": "O -0.67 -1.67 0.76; O 1.66 1.04 -0.04; O 0.87 -0.87 -1.63; O -0.35 1.01 1.74; O -0.98 1.60 -1.39; Al -1.43 -0.41 2.25; Hf -1.79 2.14 0.63; Al 1.38 -2.42 -0.74; O -2.74 0.44 1.00; Al 1.39 2.43 1.07; Al 2.20 0.37 -2.02; O -2.11 -1.04 -2.02; O -0.04 3.20 0.22; Al 0.29 2.92 -1.70; O 1.52 1.93 -2.44; Hf -0.52 -1.77 -3.07"}, "hops": [{"top_eV": 2.1, "top_is": "the highest point of a pull or a band, as no saddle converged", "neighbours_at_the_top_Å": "O 1.92, O 1.96, O 2.01, O 2.15", "next_site_eV": 0.72, "neighbours_there_Å": "O 1.96, O 1.97, O 2.08, O 2.12, O 2.30", "guest_moves_Å": 1.1, "film's_largest_move_Å": 2.0, "lesser_sites_passed": 1}, {"top_eV": 2.91, "top_is": "the highest point of a pull or a band, as no saddle converged", "neighbours_at_the_top_Å": "O 1.98, O 2.02, O 2.06, O 2.09, O 2.32", "next_site_eV": 1.27, "neighbours_there_Å": "O 1.84, O 1.94, O 2.09, O 2.15, Al 2.64, O 2.70", "guest_moves_Å": 1.8, "film's_largest_move_Å": 2.4, "lesser_sites_passed": 6}, {"top_eV": 3.35, "neighbours_at_the_top_Å": "O 1.95, O 1.96, O 2.04, O 2.04, O 2.34", "next_site_eV": 0.92, "neighbours_there_Å": "O 2.03, O 2.07, O 2.07, O 2.09, O 2.13, O 2.18", "guest_moves_Å": 4.9, "film's_largest_move_Å": 1.7, "lesser_sites_passed": 9}, {"top_eV": 3.28, "neighbours_at_the_top_Å": "O 1.88, O 1.98, O 2.00, O 2.33, O 2.51, O 2.64", "next_site_eV": 1.44, "neighbours_there_Å": "O 1.97, O 2.01, O 2.02, O 2.13, O 2.13", "guest_moves_Å": 1.6, "film's_largest_move_Å": 1.3, "lesser_sites_passed": 1}, {"top_eV": 2.83, "top_is": "the highest point of a pull or a band, as no saddle converged", "neighbours_at_the_top_Å": "O 1.92, O 1.94, O 2.03, O 2.31, O 2.39, Hf 3.14", "next_site_eV": 1.78, "neighbours_there_Å": "O 1.94, O 1.97, O 1.98, O 2.17, O 2.19", "guest_moves_Å": 1.6, "film's_largest_move_Å": 0.8}, {"top_eV": 3.06, "neighbours_at_the_top_Å": "O 1.90, O 1.95, O 2.08, O 2.20, O 2.46, O 2.57, Hf 2.67", "next_site_eV": 1.7, "neighbours_there_Å": "O 1.97, O 2.00, O 2.08, O 2.08, O 2.23, O 2.25, Hf 2.62", "guest_moves_Å": 1.8, "film's_largest_move_Å": 1.6, "lesser_sites_passed": 2}], "film's_bonds_changed_at_the_end": {"broken": {"Al–O": 11, "Hf–O": 11}, "made": {"Al–O": 11, "Hf–O": 10}}, "lasting_change_in_the_film_eV": 1.92}}}, "doubts": ["Some of these results are doubtful; see the notes after them."], "notes_on_the_results": {"doubts": ["At the lowest site in cell 1, the program questions the state or energy in HSE06 (unconfirmed_nonmagnetic_state).", "In cell 1 the guest leaves the film damaged, so a lower way probably exists, which may be a collective one.", "In the single step over the highest top in cell 1, one of the film's atoms moves 1.4 Å, and the guest only 0.1 Å. That may be what frees the guest, or a lower chain may avoid it.", "In cell 2 the guest leaves the film damaged, so a lower way probably exists, which may be a collective one."]}, "run_times": ["further relaxations at one charge, in r²SCAN at the searches' cutoff, in our DFT code, 2 runs (113 atoms): 100 to 168 s each on one H100.", "a stretch of the search for hops, in r²SCAN at the searches' cutoff, in our DFT code, 9 runs (113 atoms): 495 to 3,574 s each on one H100.", "searches for saddles and their ends with a learned potential, and not DFT, 6 runs (113 atoms): 347 to 923 s each on one shared H100.", "saddles from proposed paths, in r²SCAN at the searches' cutoff, in our DFT code, 2 runs (113 atoms): 232 to 380 s each on one H100.", "bands that could complete a lower chain, in r²SCAN at the searches' cutoff, in our DFT code, 4 runs (113 atoms): 74 to 163 s each on one H100.", "single points in r²SCAN, with the search for lower states, in our DFT code, 9 runs (112 to 113 atoms): 109 to 2,312 s each on 8 vCPUs (AMD EPYC 9755).", "single points in r²SCAN, then r²SCAN+rVV10, then PBEsol, with the search for lower states, in our DFT code, 5 runs (113 atoms): 233 to 731 s each on 8 vCPUs (AMD EPYC 9755).", "single points in HSE06, then DD-PBE0, with the search for lower states, in our DFT code, 5 runs (113 atoms): 33 to 62 s each on one H100.", "relaxations of the film with the guest taken out, in r²SCAN at the searches' cutoff, in our DFT code, 3 runs (112 atoms): 251 to 602 s each on 4 vCPUs (AMD EPYC 9755)."]}